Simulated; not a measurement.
{"formula": "Sr2CaTe3", "space_group": "P-3m1", "property": "orbital make-up of the electronic states", "method": {"name": "r²SCAN+rVV10, with Löwdin's projections of the states", "program": "our DFT code", "known_error": "In our tests on 61 crystals, our DFT code and VASP agreed within 0.05 eV on a centre and 1 point on a share nine times in ten, but another choice of orbitals often changes a share by 10 to 60% of itself, and typically moves a centre by 0.1 eV, or by 0.3 for an early metal's d and 0.7 for a metal's p."}, "notes": ["Our DFT code projects the states on free atoms' orbitals, made orthogonal by Löwdin's method, and our own script averages over energy, so counts and shares are approximate.", "A shell's centre is the mean energy of the middle 80% of its filled states, over all its element's atoms, and its marks are the means around their 10% and 90% points. Its count includes its share of the bonds, so a formally empty shell has one too.", "Energies are from the valence-band top, and states are counted down to −17 eV. A shell may have gaps between its marks, so its centre is a mean and needn't be a level. Weight in a distant band can pull a mark far out, and the centre too.", "The shares of the highest filled and the lowest empty state are means over any states that are degenerate with them. Those within 0.3 eV can differ, since a flatter band nearby can outweigh that state.", "The rest of the states lies in shells that aren't named, such as most elements' outer s, or in no orbital, as between the atoms. Most metals' empty p shells aren't projected on, so their neighbours' counts and shares take in part of that weight.", "The empty d shells of Sr and Ca are projected on for the shares, and not for the counts.", "The d shells of Sr and Ca are wide enough to take in part of the neighbours' states, so their weight in the filled states can be too high.", "These states are calculated without spin–orbit coupling, which would split Te 5p.", "The remaining notes are on the crystal's structure and ground state.", "The gap in r²SCAN+rVV10 is typically 20 to 30% too narrow, by our tests.", "With spin–orbit coupling a gap in r²SCAN+rVV10 is usually too narrow, so it needn't be nearer the real one than the gap without."], "values": {"filled_shells": {"Te 5s": {"electrons_per_atom": 1.8, "centre_eV": -9.85, "lower_mark_eV": -10.1, "upper_mark_eV": -9.7}, "Te 5p": {"electrons_per_atom": 5.4, "centre_eV": -1.43, "lower_mark_eV": -2.5, "upper_mark_eV": -0.7}}, "shares_within_0.3_eV_of_the_valence_band_top_percent": {"Te 5p": 93, "Sr 4d": 4, "Ca 3d": 2, "the rest": 1}, "shares_within_0.3_eV_of_the_conduction_band_bottom_percent": {"Sr 4d": 66, "Ca 3d": 26, "Te 5p": 3, "the rest": 5}, "shares_of_the_highest_filled_state_percent": {"Te 5p": 99, "the rest": 1}, "shares_of_the_lowest_empty_state_percent": {"Sr 4d": 69, "Ca 3d": 26, "the rest": 4}}, "structure": {"cell": {"a": 4.637, "c": 11.369}, "sites": [["Sr", "2d", "1/3", "2/3", 0.3283], ["Ca", "1a", 0, 0, 0], ["Te", "1b", 0, 0, 0.5], ["Te", "2d", "1/3", "2/3", 0.8442]], "relaxed_in": "r²SCAN+rVV10", "starting_structure": "a calculated one from the Open Quantum Materials Database"}, "ground_state": {"method": "r²SCAN+rVV10", "program": "our DFT code", "energy_above_hull_meV_per_atom": 6, "magnetic_order": "none"}, "run_times": {"this_property": ["Our DFT code, r²SCAN+rVV10 single point with density of states, 2 runs (6 atoms, 108 k-points, 980-point k-mesh for the density of states): 11 to 13 s each on 16 vCPUs (AMD EPYC).", "Of these, the runs added for the analysis of the shells (methods run: r²SCAN+rVV10) used 3.5 vCPU-minutes.", "Of these, the runs added for the analysis of the band edges (methods run: r²SCAN+rVV10) used 2.9 vCPU-minutes.", "A calculation may also rest on runs that weren't added for it."]}}